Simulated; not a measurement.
{"series": "Ions by the loss of NMe2 from Ga(NMe2)2X, in the gas", "what_changes": "the ligand X", "about": "These values are gathered from the members' own records, and the series may have further members that aren't given here. A pair of members is compared in the methods that have both. The methods disagree on it if two put it in opposite orders, each by more than any stated margin, and it's otherwise too close to tell if one is within that margin. Signs are counted likewise. A percentage is null where the mean size is within the margin. Agreement between methods doesn't show that they're right.", "quantities": [{"quantity": "the threshold at 0 K of dissociative attachment, with the electron on what is lost, in eV", "methods_and_checks": ["A threshold is the least energy that an electron has to bring for the parts at rest, with no barrier or resonance calculated, and a negative one means that the step gives out energy. Single points in PySCF, in a triple-zeta basis with diffuse functions (quadruple zeta for CCSD(T)), on ωB97X-D3(BJ) structures, with a shared spin–orbit shift and, unless the value is vertical, zero-point energy. A member may never have been made. Each ion has the lowest form that any start reached. Other isomers weren't searched for, and may lie lower. Thresholds of attachment aren't checked against measurements."], "members": [{"member": "e⁻ + GaH(NMe2)2 → GaH(NMe2) + NMe2⁻ (X = H)", "ωB97M-V": 2.72, "PBE0-D3(BJ)": 2.64, "r²SCAN-D4": 2.52, "B2GP-PLYP-D3(BJ)": 2.78, "CCSD(T)": 2.81}, {"member": "e⁻ + GaMe(NMe2)2 → GaMe(NMe2) + NMe2⁻ (X = Me)", "ωB97M-V": 2.73, "PBE0-D3(BJ)": 2.64, "r²SCAN-D4": 2.51, "B2GP-PLYP-D3(BJ)": 2.78}, {"member": "e⁻ + GaCl(NMe2)2 → GaCl(NMe2) + NMe2⁻ (X = Cl)", "ωB97M-V": 2.63, "PBE0-D3(BJ)": 2.55, "r²SCAN-D4": 2.42, "B2GP-PLYP-D3(BJ)": 2.7}, {"member": "e⁻ + Ga(NMe2)3 → Ga(NMe2)2 + NMe2⁻ (X = NMe2, dimethylamido)", "ωB97M-V": 2.71, "PBE0-D3(BJ)": 2.6, "r²SCAN-D4": 2.44, "B2GP-PLYP-D3(BJ)": 2.75}], "agreement": {"margin": 0.05, "all methods": {"on_each_member's_sign": {"agree": 4, "disagree": 0}, "on_each_pair's_order": {"agree": 2, "disagree": 0, "too_close_to_tell": 4}}, "PBE0-D3(BJ) against ωB97M-V": {"on_each_member's_sign": {"agree": 4, "disagree": 0}, "on_each_pair's_order": {"agree": 2, "disagree": 0, "too_close_to_tell": 4}, "mean_difference": -0.09, "mean_absolute_difference_as_percent_of_the_mean_size": 3.3, "mean_absolute_difference_in_changes_between_members_as_percent_of_their_mean_size": 32.3}, "r²SCAN-D4 against ωB97M-V": {"on_each_member's_sign": {"agree": 4, "disagree": 0}, "on_each_pair's_order": {"agree": 2, "disagree": 0, "too_close_to_tell": 4}, "mean_difference": -0.225, "mean_absolute_difference_as_percent_of_the_mean_size": 8.3, "mean_absolute_difference_in_changes_between_members_as_percent_of_their_mean_size": 71.0}, "B2GP-PLYP-D3(BJ) against ωB97M-V": {"on_each_member's_sign": {"agree": 4, "disagree": 0}, "on_each_pair's_order": {"agree": 2, "disagree": 0, "too_close_to_tell": 4}, "mean_difference": 0.055, "mean_absolute_difference_as_percent_of_the_mean_size": 2.0, "mean_absolute_difference_in_changes_between_members_as_percent_of_their_mean_size": 32.3}}}, {"quantity": "the threshold at 0 K of dissociative ionisation, in eV", "methods_and_checks": ["A threshold is the least energy that an electron has to bring for the parts at rest, with no barrier or resonance calculated, and a negative one means that the step gives out energy. Single points in PySCF, in a triple-zeta basis with diffuse functions (quadruple zeta for CCSD(T)), on ωB97X-D3(BJ) structures, with a shared spin–orbit shift and, unless the value is vertical, zero-point energy. A member may never have been made. Each ion has the lowest form that any start reached. Other isomers weren't searched for, and may lie lower. The check that follows covers only the members that are marked as within it. On 16 measured thresholds of dissociative ionisation (of halomethanes, three hydrides and three carbonyls), ωB97M-V is off by a mean of 0.25 eV (2.1%), which passes the limit of 3% that was set beforehand, as do its trends."], "members": [{"member": "e⁻ + GaH(NMe2)2 → GaH(NMe2)⁺ + NMe2 + 2 e⁻ (X = H)", "ωB97M-V": 9.72, "PBE0-D3(BJ)": 9.62, "r²SCAN-D4": 9.6, "B2GP-PLYP-D3(BJ)": 9.75, "CCSD(T)": 9.88}, {"member": "e⁻ + GaMe(NMe2)2 → GaMe(NMe2)⁺ + NMe2 + 2 e⁻ (X = Me)", "ωB97M-V": 9.27, "PBE0-D3(BJ)": 9.14, "r²SCAN-D4": 9.11, "B2GP-PLYP-D3(BJ)": 9.29}, {"member": "e⁻ + GaCl(NMe2)2 → GaCl(NMe2)⁺ + NMe2 + 2 e⁻ (X = Cl)", "note": "In ωB97M-V the form found of GaCl(NMe2)⁺ lies 0.72 eV above GaCl and NMe2⁺ (rearranged), so it's at best metastable, and a loose complex of those would be lower.", "ωB97M-V": 10.31, "PBE0-D3(BJ)": 10.19, "r²SCAN-D4": 10.15, "B2GP-PLYP-D3(BJ)": 10.33}, {"member": "e⁻ + Ga(NMe2)3 → Ga(NMe2)2⁺ + NMe2 + 2 e⁻ (X = NMe2, dimethylamido)", "ωB97M-V": 9.37, "PBE0-D3(BJ)": 9.23, "r²SCAN-D4": 9.17, "B2GP-PLYP-D3(BJ)": 9.35}], "agreement": {"margin": 0.05, "all methods": {"on_each_member's_sign": {"agree": 4, "disagree": 0}, "on_each_pair's_order": {"agree": 6, "disagree": 0}}, "PBE0-D3(BJ) against ωB97M-V": {"on_each_member's_sign": {"agree": 4, "disagree": 0}, "on_each_pair's_order": {"agree": 6, "disagree": 0}, "mean_difference": -0.123, "mean_absolute_difference_as_percent_of_the_mean_size": 1.3, "mean_absolute_difference_in_changes_between_members_as_percent_of_their_mean_size": 3.7}, "r²SCAN-D4 against ωB97M-V": {"on_each_member's_sign": {"agree": 4, "disagree": 0}, "on_each_pair's_order": {"agree": 6, "disagree": 0}, "mean_difference": -0.16, "mean_absolute_difference_as_percent_of_the_mean_size": 1.7, "mean_absolute_difference_in_changes_between_members_as_percent_of_their_mean_size": 6.9}, "B2GP-PLYP-D3(BJ) against ωB97M-V": {"on_each_member's_sign": {"agree": 4, "disagree": 0}, "on_each_pair's_order": {"agree": 6, "disagree": 0}, "mean_difference": 0.0125, "mean_absolute_difference_as_percent_of_the_mean_size": 0.2, "mean_absolute_difference_in_changes_between_members_as_percent_of_their_mean_size": 4.3}}}, {"quantity": "the threshold at 0 K of dissociative attachment, with the electron on what remains, in eV", "methods_and_checks": ["A threshold is the least energy that an electron has to bring for the parts at rest, with no barrier or resonance calculated, and a negative one means that the step gives out energy. Single points in PySCF, in a triple-zeta basis with diffuse functions (quadruple zeta for CCSD(T)), on ωB97X-D3(BJ) structures, with a shared spin–orbit shift and, unless the value is vertical, zero-point energy. A member may never have been made. Each ion has the lowest form that any start reached. Other isomers weren't searched for, and may lie lower. Thresholds of attachment aren't checked against measurements."], "members": [{"member": "e⁻ + GaH(NMe2)2 → GaH(NMe2)⁻ + NMe2 (X = H)", "ωB97M-V": 1.82, "PBE0-D3(BJ)": 1.78, "r²SCAN-D4": 1.67, "B2GP-PLYP-D3(BJ)": 2.01, "CCSD(T)": 1.99}, {"member": "e⁻ + GaMe(NMe2)2 → GaMe(NMe2)⁻ + NMe2 (X = Me)", "ωB97M-V": 1.91, "PBE0-D3(BJ)": 1.86, "r²SCAN-D4": 1.73, "B2GP-PLYP-D3(BJ)": 2.05}, {"member": "e⁻ + GaCl(NMe2)2 → GaCl(NMe2)⁻ + NMe2 (X = Cl)", "ωB97M-V": 0.69, "PBE0-D3(BJ)": 0.68, "r²SCAN-D4": 0.55, "B2GP-PLYP-D3(BJ)": 0.86}, {"member": "e⁻ + Ga(NMe2)3 → Ga(NMe2)2⁻ + NMe2 (X = NMe2, dimethylamido)", "ωB97M-V": 1.49, "PBE0-D3(BJ)": 1.44, "r²SCAN-D4": 1.28, "B2GP-PLYP-D3(BJ)": 1.64}], "agreement": {"margin": 0.05, "all methods": {"on_each_member's_sign": {"agree": 4, "disagree": 0}, "on_each_pair's_order": {"agree": 5, "disagree": 0, "too_close_to_tell": 1}}, "PBE0-D3(BJ) against ωB97M-V": {"on_each_member's_sign": {"agree": 4, "disagree": 0}, "on_each_pair's_order": {"agree": 6, "disagree": 0}, "mean_difference": -0.0375, "mean_absolute_difference_as_percent_of_the_mean_size": 2.5, "mean_absolute_difference_in_changes_between_members_as_percent_of_their_mean_size": 3.3}, "r²SCAN-D4 against ωB97M-V": {"on_each_member's_sign": {"agree": 4, "disagree": 0}, "on_each_pair's_order": {"agree": 6, "disagree": 0}, "mean_difference": -0.17, "mean_absolute_difference_as_percent_of_the_mean_size": 11.5, "mean_absolute_difference_in_changes_between_members_as_percent_of_their_mean_size": 6.0}, "B2GP-PLYP-D3(BJ) against ωB97M-V": {"on_each_member's_sign": {"agree": 4, "disagree": 0}, "on_each_pair's_order": {"agree": 5, "disagree": 0, "too_close_to_tell": 1}, "mean_difference": 0.162, "mean_absolute_difference_as_percent_of_the_mean_size": 11.0, "mean_absolute_difference_in_changes_between_members_as_percent_of_their_mean_size": 4.3}}}]}